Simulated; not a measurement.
{"formula": "Ta4Co5As5", "space_group": "I-4", "property": "point defect", "of": {"defect": "Se on As's site", "site": ["As", "2c", 0, 0.5, 0.25]}, "method": {"name": "HSE06 supercell at one k-point, with the atoms held where r²SCAN left them after a search in PBEsol, and corrected for its size", "program": "VASP 6.6.1, with our DFT code for the band gap and the permittivities, and pydefect 0.10.1 for the correction"}, "notes": ["Only the nearest neighbours are listed, so longer bonds may be left out.", "A shallow level's depth isn't the hybrid's own, since the model takes its mass and permittivity from the study in r²SCAN. HSE06 may make the gap of a non-magnetic compound of Co far too wide, as it does pyrite's by over 1 eV, so levels may lie nearer one edge or both than is given.", "The remaining notes are on the crystal's structure and ground state.", "The gap in r²SCAN is typically 20 to 30% too narrow, by our tests."], "caution": "Some of these results are doubtful; see the notes after them.", "values": {"host_band_gap_eV": 1.89, "stable_charges": [1, 0], "transition_levels": [{"charges": "+1/0", "above_valence_band_eV": 1.83, "below_conduction_band_eV": 0.05, "kind": "shallow donor"}]}, "structure": {"cell": {"a": 8.854, "c": 5.656}, "sites": [["Ta", "8g", 0.0979, 0.2003, 0.2517], ["Co", "2a", 0, 0, 0], ["Co", "8g", 0.1061, 0.7095, 0.4876], ["As", "2c", 0, 0.5, 0.25], ["As", "8g", 0.0946, 0.2124, 0.7512]], "relaxed_in": "r²SCAN", "starting_structure": "a calculated one from the Open Quantum Materials Database"}, "ground_state": {"method": "r²SCAN", "program": "our DFT code", "energy_above_hull_meV_per_atom": 0, "magnetic_order": "none"}, "notes_on_the_results": {"notes": ["Charges from +1 to −1 were calculated, in a supercell of 56 atoms whose images lie 10.5 Å apart. There, at one mean-value k-point, away from Γ, VASP relaxed eleven defect structures with PBEsol, and then, with r²SCAN, the best at each charge that the defect held. A relaxation stops, often at its first step in the second functional, once it is predicted to gain under 4 meV more in the first or 8 meV in the second, and that gain is counted. One that runs out of steps may have up to 50 meV left. The size correction (after Kumagai and Oba) uses a static permittivity of 25. Of two sites it is on the one that is lowest at a charge of +1, by 0.35 eV in PBEsol. Its other charges were started only there, and on another site its levels may differ.", "VASP then ran HSE06 on two of the defect's structures and on the perfect cell, with the atoms held. Those are the states that were stable in r²SCAN or might become so, and the hybrid hasn't tested any other charge. The valence-band top is the perfect cell's highest level, moved by r²SCAN's step from its k-point to the true top, and the gap of 1.9 eV is HSE06's by our DFT code. These values leave out spin–orbit coupling, which narrows the ground state's gap by 0.02 eV.", "As the Fermi level rises through the gap, the defect's charge goes from +1 to 0. (+1/0) is shallow: no deeper state of its electron was found, and a hydrogen-like model with a calculated band mass of 2.3 free-electron masses binds it by roughly 0.051 eV. No negative state was found to be stable in the gap.", "Counting from the valence-band top, the study from r²SCAN's energies, in the same gap, has (+1/0) shallow, about 0.051 eV from the conduction-band bottom by a hydrogen-like model.", "At a charge of +1, it has 4 Co at 2.46 Å and 4 Ta at 2.82 Å, where As had 4 Co at 2.48 Å and 4 Ta at 2.79 Å.", "In HSE06 some of the charge is in a band at a charge of 0, so that state is left out.", "This method can miss carriers that trap themselves on low-spin Co in its oxides, so it may miss one on Co here, and a shallow level may in truth be deep. At a charge of −1 the extra electrons spread widely from each of the search's usual starting structures that settled in PBEsol, whose conduction band lies too low. So four distorted starting structures were relaxed again at a k-point where that band lies 0.22 eV higher. None gave a settled structure with those electrons localised in the gap. A DX centre isn't ruled out.", "These further numbers aren't settled. A state at a charge of 0 isn't counted, since some of the charge is in a band. If it is counted, then by HSE06's own states, at +1 and 0, (+1/0) lies 0.26 eV below the conduction-band bottom. The energy of so spread an electron depends on the cell. At its one k-point, the perfect crystal's lowest empty level lies 0.05 eV above the conduction-band bottom, and the electron gains up to 0.15 eV by exchange with itself."], "on_the_method": {"known_error": "Twenty donors' levels were 0.13 eV from measured ones on average, but the eight deeper than 0.1 eV were 0.3 off and the worst 1.2."}}, "run_times": {"this_property": ["Our DFT code, r²SCAN single point (14 atoms, 45 k-points): 15 s on 4 vCPUs (AMD EPYC).", "Our DFT code, HSE06 single point with band energies (14 atoms, 81 k-points, bands at 7 k-points): 3.9 min on 16 vCPUs (AMD EPYC).", "Our DFT code, r²SCAN single point with band energies (14 atoms, 5×5×5 k-mesh, bands at 4 k-points): 26 s on 4 vCPUs (AMD EPYC).", "Our DFT code, r²SCAN DFPT Γ-point phonons, permittivity and Born charges with their ground state (14 atoms, 96 k-points, further k-points of its own for the field's response): 77 s on 16 vCPUs (AMD EPYC).", "pydefect, finite-size charge corrections, 11 runs: 2 to 4 s each on 4 vCPUs (AMD EPYC), summing to 32 s.", "Its runs, timed or not, include those on the perfect crystal, and the semilocal search for the defect's structures."]}}